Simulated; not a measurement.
{"series": "Exchange of hydroxide, oxide or water for H₄SiO₄, to give Si(IV) with 1 × silicate, at a net charge of q", "what_changes": "the net charge q, by protons", "about": "These values are gathered from the members' own records, and the series may have further members that aren't given here. A pair of members is compared in the methods that have both. The methods disagree on it if two put it in opposite orders, each by more than any stated margin, and it's otherwise too close to tell if one is within that margin. Signs are counted likewise. A percentage is null where the mean size is within the margin. Agreement between methods doesn't show that they're right.", "quantities": [{"quantity": "log₁₀ K of exchange, with 12 outer waters", "methods_and_checks": ["Single points in def2-TZVPD and SMD water, with any CCSD(T) in a local approximation (DLPNO) and near its basis limit, on B3LYP-D4's structures and vibrations of the lowest forms that a learned potential proposed, at 25 °C. Any CCSD(T) has ωB97M-V's outer waters. All methods share their arrangements, which scatter by about 6 kJ/mol a solute, so small differences between members may be chance. We found too few measured constants of this sort to check it. As a rough guide, this is the check of our binding constants. Against 553 binding constants that were measured, or follow from measured constants, ωB97M-V's values with 12 outer waters were 2.5 powers of ten off on average (50% of their mean size), with a mean error of +1.8."], "members": [{"member": "q = 0", "note": "[Si(OH)₄] + H₄SiO₄ ⇌ [Si(H₃SiO₄)(OH)₃] + H₂O. Its record lists a doubt.", "ωB97M-V": 1.0, "PBE0-D3(BJ)": 0.8, "r²SCAN-D4": -0.1, "CCSD(T)": 1.4}, {"member": "q = −1", "note": "[SiO(OH)₃]⁻ + H₄SiO₄ ⇌ [Si(H₂SiO₄)(OH)₃]⁻ + H₂O.", "ωB97M-V": 2.1, "PBE0-D3(BJ)": 2.4, "r²SCAN-D4": 1.8, "CCSD(T)": 2.3}, {"member": "q = −2", "note": "[SiO₂(OH)₂]²⁻ + H₄SiO₄ ⇌ [SiO(H₂SiO₄)(OH)₂]²⁻ + H₂O.", "ωB97M-V": 2.6, "PBE0-D3(BJ)": 2.1, "r²SCAN-D4": 0.5, "CCSD(T)": 2.9}], "agreement": {"margin": 0.5, "all methods": {"on_each_member's_sign": {"agree": 1, "disagree": 0, "too_close_to_tell": 2}, "on_each_pair's_order": {"agree": 2, "disagree": 1}}, "PBE0-D3(BJ) against ωB97M-V": {"on_each_member's_sign": {"agree": 3, "disagree": 0}, "on_each_pair's_order": {"agree": 2, "disagree": 0, "too_close_to_tell": 1}, "mean_difference": -0.133, "mean_absolute_difference_as_percent_of_the_mean_size": 17.5, "mean_absolute_difference_in_changes_between_members_as_percent_of_their_mean_size": 50.0}, "r²SCAN-D4 against ωB97M-V": {"on_each_member's_sign": {"agree": 1, "disagree": 0, "too_close_to_tell": 2}, "on_each_pair's_order": {"agree": 2, "disagree": 0, "too_close_to_tell": 1}, "mean_difference": -1.17, "mean_absolute_difference_as_percent_of_the_mean_size": 61.4, "mean_absolute_difference_in_changes_between_members_as_percent_of_their_mean_size": 112.5}, "CCSD(T) against ωB97M-V": {"on_each_member's_sign": {"agree": 3, "disagree": 0}, "on_each_pair's_order": {"agree": 2, "disagree": 0, "too_close_to_tell": 1}, "mean_difference": 0.3, "mean_absolute_difference_as_percent_of_the_mean_size": 15.8, "mean_absolute_difference_in_changes_between_members_as_percent_of_their_mean_size": 12.5}}}, {"quantity": "log₁₀ K of exchange, with no outer waters", "methods_and_checks": ["Single points in def2-TZVPD and SMD water, with any CCSD(T) in a local approximation (DLPNO) and near its basis limit, on B3LYP-D4's structures and vibrations of the lowest forms that a learned potential proposed, at 25 °C. Each species' form was chosen by ωB97M-V, allowing for outer waters, and so needn't be its lowest without them, or in another method. We found too few measured constants of this sort to check it. As a rough guide, this is the check of our binding constants. Against 553 binding constants that were measured, or follow from measured constants, ωB97M-V's values with no outer waters were 9.3 powers of ten off on average (185% of their mean size), with a mean error of +9.3."], "members": [{"member": "q = 0", "note": "[Si(OH)₄] + H₄SiO₄ ⇌ [Si(H₃SiO₄)(OH)₃] + H₂O. Its record lists a doubt.", "ωB97M-V": 0.6, "PBE0-D3(BJ)": 0.6, "r²SCAN-D4": 0.5, "LC-ωPBE-D3(BJ)": 0.9, "CCSD(T)": 1.0}, {"member": "q = −1", "note": "[SiO(OH)₃]⁻ + H₄SiO₄ ⇌ [Si(H₂SiO₄)(OH)₃]⁻ + H₂O.", "ωB97M-V": 3.0, "PBE0-D3(BJ)": 3.5, "r²SCAN-D4": 3.6, "LC-ωPBE-D3(BJ)": 3.4, "CCSD(T)": 3.2}, {"member": "q = −2", "note": "[SiO₂(OH)₂]²⁻ + H₄SiO₄ ⇌ [SiO(H₂SiO₄)(OH)₂]²⁻ + H₂O.", "ωB97M-V": 10.2, "PBE0-D3(BJ)": 10.6, "r²SCAN-D4": 10.7, "LC-ωPBE-D3(BJ)": 10.5, "CCSD(T)": 10.4}], "agreement": {"margin": 0.5, "all methods": {"on_each_member's_sign": {"agree": 2, "disagree": 0, "too_close_to_tell": 1}, "on_each_pair's_order": {"agree": 3, "disagree": 0}}, "PBE0-D3(BJ) against ωB97M-V": {"on_each_member's_sign": {"agree": 3, "disagree": 0}, "on_each_pair's_order": {"agree": 3, "disagree": 0}, "mean_difference": 0.3, "mean_absolute_difference_as_percent_of_the_mean_size": 6.5, "mean_absolute_difference_in_changes_between_members_as_percent_of_their_mean_size": 5.2}, "r²SCAN-D4 against ωB97M-V": {"on_each_member's_sign": {"agree": 2, "disagree": 0, "too_close_to_tell": 1}, "on_each_pair's_order": {"agree": 3, "disagree": 0}, "mean_difference": 0.333, "mean_absolute_difference_as_percent_of_the_mean_size": 8.7, "mean_absolute_difference_in_changes_between_members_as_percent_of_their_mean_size": 7.3}, "LC-ωPBE-D3(BJ) against ωB97M-V": {"on_each_member's_sign": {"agree": 3, "disagree": 0}, "on_each_pair's_order": {"agree": 3, "disagree": 0}, "mean_difference": 0.333, "mean_absolute_difference_as_percent_of_the_mean_size": 7.2, "mean_absolute_difference_in_changes_between_members_as_percent_of_their_mean_size": 1.0}, "CCSD(T) against ωB97M-V": {"on_each_member's_sign": {"agree": 3, "disagree": 0}, "on_each_pair's_order": {"agree": 3, "disagree": 0}, "mean_difference": 0.267, "mean_absolute_difference_as_percent_of_the_mean_size": 5.8, "mean_absolute_difference_in_changes_between_members_as_percent_of_their_mean_size": 2.1}}}, {"quantity": "the product's shortest bond from the centre to that ligand, in Å", "methods_and_checks": ["B3LYP-D4 in C-PCM water, with no outer waters. Each species' form was chosen by ωB97M-V, allowing for outer waters, and so needn't be its lowest without them, or in another method."], "members": [{"member": "q = 0", "note": "In [Si(H₃SiO₄)(OH)₃].", "B3LYP-D4": 1.619}, {"member": "q = −1", "note": "In [Si(H₂SiO₄)(OH)₃]⁻.", "B3LYP-D4": 1.632}, {"member": "q = −2", "note": "In [SiO(H₂SiO₄)(OH)₂]²⁻.", "B3LYP-D4": 1.672}]}]}